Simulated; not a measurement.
{"formula": "DyAs", "space_group": "Fm-3m", "property": "Seebeck coefficient against doping and temperature", "of": {"carriers": "holes"}, "method": {"name": "Boltzmann equation at a constant relaxation time, on HSE06's bands without spin–orbit coupling, as our own script fitted them to its levels and r²SCAN's", "program": "Our DFT code and BoltzTraP2 26.3.1", "known_error": "In our tests on five undoped semimetals at 300 K, it had the wrong sign in two, and missed the measured coefficients by 8 to 79 μV/K, while it gave another, Fe₂VAl, a false gap of about 1 eV. In later tests with our DFT code on ScAs and WSi₂, whose bands overlap by over 1 eV, it had the right signs, and missed their small coefficients by up to 7 μV/K. Our only test on a doped crystal whose bands overlap by over 0.1 eV in r²SCAN was Cu₃SbSe₄, which is really a semiconductor, and there it missed measured coefficients by up to 370 μV/K. Those tests were with spin–orbit coupling."}, "notes": ["Each mass is that of one parabolic band with as many holes and the same conductivity or Seebeck coefficient. Those are of the holes alone, and count the undoped crystal's own among them.", "While one sign of carrier conducts, the coefficient depends on how the relaxation time changes with energy, and not on its length. The second set of values has scattering in proportion to the density of states, which in doped crystals missed measurements by more, nearly always falling short, and sometimes had the wrong sign. Among undoped semimetals it had the measured sign in CoSi, NbP, NbAs, TaAs and ScAs, but on r²SCAN's bands not in Fe₂VAl.", "Doping only moves the Fermi level in the static crystal's bands, which is crude at 10²¹ per cm³. Phonon drag and polarons are left out, and whether the crystal can be so doped or so heated isn't calculated.", "The remaining notes are on the crystal's structure and ground state.", "Dy is calculated as trivalent, with its 4f electrons held in the core, so their moment and levels are left out. Its PAW file is pslibrary's, regenerated with an added f projector that was set by agreement with VASP."], "caution": "Some of these results are doubtful; see the notes after them.", "structure": {"cell": {"a": 5.803}, "sites": [["Dy", "4a", 0, 0, 0], ["As", "4b", 0.5, 0.5, 0.5]], "relaxed_in": "r²SCAN", "starting_structure": "a measured one from the Crystallography Open Database"}, "values": {"net_doping_per_cm3": [1e+18, 1e+19, 1e+20, 1e+21], "seebeck_coefficient_microvolt_per_K": {"300 K": [-6, -6, -5, 14], "600 K": [-10, -10, -7, 25], "900 K": [-13, -13, -9, 32]}, "seebeck_coefficient_with_scattering_by_density_of_states_microvolt_per_K": {"300 K": [-6, -6, -5, 6], "600 K": [-8, -8, -7, 8], "900 K": [-9, -9, -7, 8]}, "conductivity_over_relaxation_time_1e18_per_ohm_m_s": {"300 K": [78, 78, 76, 95], "600 K": [80, 79, 78, 96], "900 K": [82, 82, 81, 98]}, "undoped_seebeck_coefficient_microvolt_per_K": {"300 K": -6, "600 K": -10, "900 K": -13}, "undoped_seebeck_coefficient_with_scattering_by_density_of_states_microvolt_per_K": {"300 K": -5, "600 K": -8, "900 K": -9}, "undoped_conductivity_over_relaxation_time_1e18_per_ohm_m_s": {"300 K": 78, "600 K": 80, "900 K": 82}, "undoped_carriers_of_each_sign_per_cm3": {"300 K": 2.7e+20, "600 K": 2.8e+20, "900 K": 3.1e+20}, "fermi_level_below_the_valence_band_top_eV": {"300 K": [0.38, 0.38, 0.41, 0.72], "600 K": [0.38, 0.38, 0.41, 0.72], "900 K": [0.38, 0.38, 0.41, 0.71]}, "conductivity_mass_in_electron_masses": {"300 K": [0.22, 0.22, 0.23, 0.3], "600 K": [0.23, 0.23, 0.24, 0.3], "900 K": [0.24, 0.24, 0.25, 0.31]}, "seebeck_mass_in_electron_masses": {"300 K": [0.36, 0.36, 0.38, 0.52], "600 K": [0.39, 0.4, 0.41, 0.53], "900 K": [0.42, 0.42, 0.43, 0.53]}, "highest_power_factor_over_relaxation_time_1e10_W_per_m_K2_s": {"300 K": 1.9, "600 K": 5.8, "900 K": 10}, "doping_at_that_power_factor_per_cm3": {"300 K": 1e+21, "600 K": 1e+21, "900 K": 1e+21}, "seebeck_coefficient_at_that_power_factor_microvolt_per_K": {"300 K": 14, "600 K": 25, "900 K": 32}, "overlap_of_these_bands_eV": 0.7}, "ground_state": {"method": "r²SCAN", "program": "our DFT code", "energy_above_hull_meV_per_atom": 0, "magnetic_order_without_4f_moments": "none"}, "notes_on_the_results": {"notes": ["The bands are r²SCAN's, corrected by a fit to HSE06's own levels at 58 k-points. Near the edges the fit misses a point that is left out of it by about 2 meV, on average.", "The bands have an overlap of 0.70 eV, against an overlap of 0.73 eV in r²SCAN. A narrow gap or an overlap can change much with the method, and these results with it. The 4f electrons of Dy are held in the core. That leaves out their moments, which would scatter the carriers, and their levels, which may lie in the gap and trap them.", "Within 0.3 eV of their top, the valence bands have maxima at Γ (one valley, shared by 3 bands).", "These bands leave out spin–orbit coupling, which our DFT code can't give with the PAW files that we made to hold 4f in the core. It would change the coefficient wherever it splits or moves a band's edge, and may well split the holes', which several bands share. In VASP's r²SCAN, the bands have an overlap of 0.85 eV with it, and an overlap of 0.70 eV without.", "BoltzTraP2 interpolated the bands from 465 k-points that symmetry leaves distinct, and misses further points in and around the overlap by about 3 meV.", "If the real crystal has a gap, even HSE06 may leave it too narrow or closed, since the structure was relaxed without one, which can move the bonds that set it.", "The undoped crystal's own electrons and holes change the coefficient by 10 μV/K or more up to 10²⁰ per cm³ at 300 K, up to 10²⁰ at 600 K and up to 10²¹ at 900 K, and the second set's often at heavier doping and lower temperature too. Those values, of which some even have their sign reversed, hang on the overlap, and on giving electrons and holes the same relaxation time.", "The undoped values hang on the overlap, and the coefficient above all on the assumption that electrons and holes have the same relaxation time.", "The highest power factor is sought among the dopings of 10¹⁷ to 10²¹ per cm³ that give the coefficient the carriers' own sign, and leave the Fermi level within 0.5 eV of the overlap. At 300, 600 and 900 K it is still rising at one of those limits. At 300, 600 and 900 K its coefficient is under 100 μV/K in size, so the carriers' own conduction of heat would leave a poor thermoelectric."]}, "run_times": {"this_property": ["Our DFT code, r²SCAN single point with band energies, 6 runs (2 atoms, 1,024 k-points): from 4 s (bands at 6 k-points) to 7 s (bands at 245 k-points) on 4 vCPUs, summing to 35 s.", "Gaussian-process model of a hybrid's correction to the bands, 3 runs: 2 s each on 4 vCPUs (AMD EPYC), summing to 6 s.", "Our DFT code, HSE06 single point with band energies, 2 runs (2 atoms, 5×5×5 k-mesh, light settings): 45 s (bands at 20 k-points) and 1.7 min (bands at 28 k-points) on 16 vCPUs.", "BoltzTraP2, band interpolation and Boltzmann transport (2 atoms, 4 bands, 465 irreducible k-points): 30 s on 4 vCPUs (AMD EPYC).", "BoltzTraP2, band interpolation and search for valleys (2 atoms, 4 bands, 465 irreducible k-points): 42 s on 4 vCPUs (AMD EPYC).", "Together these used 46 vCPU-minutes."]}}